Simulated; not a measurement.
{"formula": "Na3CaMgCr3Si8O24", "space_group": "P2", "property": "relaxed structure and formation energy", "method": {"name": "r²SCAN+U (U = 1 eV on Cr)", "program": "dft", "known_error": "On oxides and halides with a U in our tests, it missed measured formation enthalpies by 0.03 eV per atom and volumes by 1% on average. Its competing phases and elements may have used any of our builds. Put on one zero, their energies agreed within 0.13 meV per atom in nine of ten, but about one magnetic run in fifty ended in another state."}, "notes": ["A learned potential took the relaxation's first steps, and DFT finished it. No distortion of lower symmetry was looked for, except any that an order of spins or orbitals brings, so the crystal may be unstable against one.", "The hull is built from a list of measured and predicted phases of these elements, in the same method. Most of those were relaxed by a learned potential and then loosely by DFT, which in a few left the potential's cell as it was.", "The energies of the metals with a U, and of O₂, F₂ and Cl₂, each have a shift that is fitted to measured formation enthalpies.", "A label such as Na1 counts that element's sites, in the structure's order.", "Our list of phases has no other structure of this formula, so none was compared.", "The relaxed crystal is itself among the listed phases, one from the Materials Project.", "In our tests on oxides, the gap in r²SCAN with a U missed measured ones by 0.5 eV on average, and was about as often too wide as too narrow.", "r²SCAN+U can choose the wrong magnetic order, or give one to a crystal that really has none."], "caution": "Some of these results are doubtful; see the notes after them.", "structure": {"cell": {"a": 5.275, "b": 8.762, "c": 9.516, "beta": 104.82}, "sites": [["Na", "1a", 0, 0, 0], ["Na", "1b", 0, 0.0991, 0.5], ["Na", "1c", 0.5, 0.6044, 0], ["Ca", "1d", 0.5, 0.5026, 0.5], ["Mg", "1b", 0, 0.7149, 0.5], ["Cr", "1a", 0, 0.3962, 0], ["Cr", "1c", 0.5, 0.2081, 0], ["Cr", "1d", 0.5, 0.8952, 0.5], ["Si", "2e", 0.1905, 0.3927, 0.7105], ["Si", "2e", 0.1944, 0.7135, 0.2066], ["Si", "2e", 0.3075, 0.2072, 0.2899], ["Si", "2e", 0.3094, 0.8961, 0.7915], ["O", "2e", 0.0935, 0.7938, 0.85], ["O", "2e", 0.1028, 0.3166, 0.3519], ["O", "2e", 0.194, 0.5457, 0.1391], ["O", "2e", 0.2028, 0.5548, 0.6393], ["O", "2e", 0.226, 0.2224, 0.1131], ["O", "2e", 0.2351, 0.8882, 0.6157], ["O", "2e", 0.2724, 0.3803, 0.8874], ["O", "2e", 0.2851, 0.7204, 0.3836], ["O", "2e", 0.2995, 0.0439, 0.3602], ["O", "2e", 0.3044, 0.0619, 0.8617], ["O", "2e", 0.4036, 0.8151, 0.1431], ["O", "2e", 0.4033, 0.2887, 0.6484]], "relaxed_in": "r²SCAN+U (U = 1 eV on Cr)", "before_relaxation": {"source": "a calculated one from the Materials Project", "space_group": "P2", "cell": {"a": 5.33, "b": 8.881, "c": 9.638, "beta": 104.73}, "sites": [["Na", "1a", 0, 0, 0], ["Na", "1b", 0, 0.1009, 0.5], ["Na", "1c", 0.5, 0.6064, 0], ["Ca", "1d", 0.5, 0.5054, 0.5], ["Mg", "1b", 0, 0.7149, 0.5], ["Cr", "1a", 0, 0.3986, 0], ["Cr", "1c", 0.5, 0.2065, 0], ["Cr", "1d", 0.5, 0.8964, 0.5], ["Si", "2e", 0.1906, 0.3936, 0.7113], ["Si", "2e", 0.1916, 0.7137, 0.2076], ["Si", "2e", 0.3083, 0.2091, 0.2897], ["Si", "2e", 0.3107, 0.8952, 0.7904], ["O", "2e", 0.0968, 0.7924, 0.8503], ["O", "2e", 0.1011, 0.3165, 0.3513], ["O", "2e", 0.1946, 0.547, 0.1406], ["O", "2e", 0.2019, 0.5547, 0.6392], ["O", "2e", 0.226, 0.2237, 0.1137], ["O", "2e", 0.2335, 0.8876, 0.6153], ["O", "2e", 0.2735, 0.3809, 0.8874], ["O", "2e", 0.2831, 0.7204, 0.3841], ["O", "2e", 0.3026, 0.0466, 0.3605], ["O", "2e", 0.305, 0.0597, 0.8609], ["O", "2e", 0.4021, 0.8151, 0.1461], ["O", "2e", 0.4055, 0.2926, 0.6486]]}}, "values": {"formation_energy_eV_per_atom": -2.944, "energy_above_hull_meV_per_atom": 1, "band_gap_eV": 3.31, "density_g_per_cm3": 3.51, "volume_Å3_per_atom": 10.63, "magnetic_order": "ferromagnetic", "kind_of_order_is_decided_in_this_method": false, "net_moment_μB_per_formula_unit": 9.0, "dimensions_of_bonding": 3, "is_polar": true, "nearest_neighbours_Å": {"Si–O": 1.58, "Cr–O": 1.93, "Mg–O": 2.04, "Ca–O": 2.34, "Na–O": 2.34}, "neighbours": {"Na1 and Na3": "8 O (6 at 2.38 to 2.43 and 2 at 2.74 to 2.80 Å)", "Na2": "8 O at 2.34 to 2.78 Å", "Ca": "8 O at 2.34 to 2.74 Å", "Mg": "6 O (2 at 2.04, 2 at 2.08 and 2 at 2.09 Å) [MgO₆ octahedron, angles 81 to 97°]", "Cr1, Cr2 and Cr3": "6 O at 1.93 to 2.06 Å [CrO₆ octahedron, angles 80 to 97°]", "Si1, Si2, Si3 and Si4": "4 O at 1.58 to 1.67 Å [SiO₄ tetrahedron, angles 104 to 119°]", "O1 and O11": "2 Si at 1.63 to 1.65 Å (137 to 142° apart) and 2 Na (1 at 2.42 to 2.43 and 1 at 2.74 to 2.80 Å)", "O2 and O12": "2 Si at 1.65 to 1.67 Å (138 to 139° apart), 1 Na at 2.51 to 2.78 Å and 1 Ca at 2.48 to 2.74 Å", "O3, O9 and O10": "1 Si at 1.59 to 1.60 Å, 1 Cr at 1.93 to 1.97 Å (Si–O–Cr 145 to 146°) and 1 Na at 2.36 to 2.39 Å", "O4": "1 Si at 1.58 Å, 1 Mg at 2.04 Å and 1 Ca at 2.34 Å", "O5 and O7": "1 Si at 1.63 Å, 2 Cr at 2.00 to 2.06 Å and 1 Na at 2.39 to 2.41 Å", "O6": "1 Si at 1.62 Å, 1 Cr at 1.99 Å, 1 Mg at 2.09 Å and 1 Na at 2.34 Å", "O8": "1 Si at 1.63 Å, 1 Cr at 2.05 Å, 1 Mg at 2.08 Å and 1 Ca at 2.35 Å"}, "shortest_distances_of_other_pairs_Å": {"Na–Si": 3.0, "Ca–Si": 3.05, "Si–Si": 3.06, "Mg–Cr": 3.07, "Cr–Cr": 3.11, "Cr–Si": 3.16, "Na–Cr": 3.19, "Mg–Si": 3.21, "Ca–Mg": 3.23, "Na–Mg": 3.37, "Ca–Cr": 3.44}, "lowest_mixture_of_other_formulas": [{"formula": "NaCrSi2O6", "space_group": "C2/c", "share_of_atoms": 0.5, "formation_energy_eV_per_atom": -2.832, "structure_is_from": "the Materials Project"}, {"formula": "NaCaMgCrSi4O12", "space_group": "C2", "share_of_atoms": 0.5, "formation_energy_eV_per_atom": -3.057, "structure_is_from": "the Materials Project"}], "energy_above_that_mixture_meV_per_atom": 1}, "notes_on_the_results": {"notes": ["Through their 8 O, Na1 and Na3 each share edges with 2 Na, 3 Cr and 4 Si, and corners with 4 Si. Through its 8 O, Na2 shares edges with 2 Ca, 1 Mg, 2 Cr and 4 Si, and corners with 4 Si. Through its 8 O, Ca shares edges with 2 Na, 2 Mg, 1 Cr and 4 Si, and corners with 4 Si. Through its 6 O, Mg shares edges with 1 Na, 2 Ca and 2 Cr, and corners with 6 Si. Through their 6 O, Cr1 and Cr2 each share edges with 3 Na and 2 Cr, and corners with 6 Si. Through its 6 O, Cr3 shares edges with 2 Na, 1 Ca and 2 Mg, and corners with 6 Si. Through its 4 O, each Si shares edges with 1 to 2 Na and 0 to 1 Ca, and corners with 1 to 2 Na, 0 to 1 Ca, 0 to 1 Mg, 2 to 3 Cr and 2 Si (Si–O–Si 137 to 142°).", "The formation energy is relative to bcc Na, fcc Ca, hcp Mg, Cr's fitted energy, diamond Si and O₂'s fitted energy.", "The magnetic order is undecided, since the lowest states are too close to rank with confidence.", "The gap depends on the order: in r²SCAN+U and on the same k-points, another state, with opposed spins and no net moment, has a gap that is 0.15 eV wider.", "Occupations of the d shells' natural orbitals, out of 1 for each spin, with U = 1 eV on Cr: Cr1, majority 0.99, 0.98 × 2, 0.28 × 2 and minority 0.22 × 2, 0.09 × 2, 0.08; Cr2, majority 0.99, 0.98 × 2, 0.29, 0.28 and minority 0.23, 0.22, 0.09 × 2, 0.08; Cr3, majority 0.99, 0.98 × 2, 0.29, 0.28 and minority 0.23, 0.22, 0.09, 0.08 × 2.", "Whether the band gap is direct is left open, since the calculated cell is nearly 2 copies of a smaller one, whose bands it folds together."]}, "run_times": {"relaxation_and_ground_state": ["The learned potential PET-OMat, first guess at the structure, which DFT may not use (40 atoms): 16 s on 4 vCPUs (Intel Xeon).", "r²SCAN+U single point, 23 runs (spin-polarised): from 7 s (40 atoms, 16 k-points, light settings) to 3.4 min (80 atoms, 56 k-points) on 16 vCPUs, summing to 13 min.", "r²SCAN+U single point (40 atoms, 16 k-points, light settings): 37 s on 4 vCPUs (Intel Xeon).", "r²SCAN+U relaxation (40 atoms, 24 k-points, spin-polarised, 6 steps): 18 s on 16 vCPUs (AMD EPYC).", "r²SCAN+U single point with band energies, 2 runs (40 atoms, 112 k-points, spin-polarised): 43 s (bands at 31 k-points) and 2.6 min (bands at 68 k-points) on 16 vCPUs.", "Together these used 4.5 vCPU-hours."]}}